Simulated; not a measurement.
{"formula": "BaCaCuS3", "space_group": "C2/m", "property": "Bader charges", "method": {"name": "r²SCAN, with Bader's analysis of the density", "program": "our DFT code", "known_error": "In our tests on over 100 crystals, our DFT code's and VASP's mean charges of an element differed by 0.01 e in the median, and by about 0.3 e at most, in perchlorates, where our DFT code's match a calculation with all the electrons."}, "notes": ["A Bader charge is not an oxidation state: in a salt it's usually smaller, and in an alloy it also counts how the atoms share the space.", "Our own script averages the atoms' charges, and gives any maximum of the density on a bond between two like atoms of a non-metal or metalloid to those atoms.", "Electrons between the atoms, as in an electride, count as an atom's unless the density has a maximum there.", "The remaining notes are on the crystal's structure and ground state.", "r²SCAN can give a metal moments that are too large, or that the real one lacks, and can choose the wrong order."], "caution": "The crystal's structure or ground state is in some doubt; see the notes after the results.", "values": {"mean_charges_e": {"Ba": 1.5, "Ca": 1.5, "Cu": 0.57, "S": -1.19}, "mean_basin_volumes_Å3": {"Ba": 26.6, "Ca": 12.9, "Cu": 13.3, "S": 30.7}}, "structure": {"cell": {"a": 13.569, "b": 4.082, "c": 10.459, "beta": 91.67}, "sites": [["Ba", "4i", 0.254, 0, 0.2638], ["Ca", "2a", 0, 0, 0], ["Ca", "2c", 0, 0, 0.5], ["Cu", "4i", 0.4732, 0, 0.7435], ["S", "4i", 0.0656, 0, 0.7526], ["S", "4i", 0.3677, 0, 0.5686], ["S", "4i", 0.3691, 0, 0.9108]], "relaxed_in": "r²SCAN", "starting_structure": "a calculated one from the Alexandria database"}, "ground_state": {"method": "r²SCAN", "program": "our DFT code", "energy_above_hull_meV_per_atom": 73, "magnetic_order": "antiferromagnetic", "kind_of_order_is_decided_in_this_method": false}, "notes_on_the_results": {"notes": ["The remaining notes are on the crystal's structure and ground state.", "The crystal's relaxation began in space group Cmcm with 12 atoms in the primitive cell, and didn't keep that symmetry.", "The magnetic order is undecided, since the lowest states are too close to rank with confidence."]}, "run_times": {"this_property": ["Our DFT code, r²SCAN single point with Bader charges (24 atoms, 160 k-points, spin-polarised): 2.3 min on 16 vCPUs (AMD EPYC)."]}}